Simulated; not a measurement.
{"formula": "NpRu2Si2", "space_group": "I4/mmm", "property": "orbital make-up of the electronic states", "method": {"name": "r²SCAN, with Löwdin's projections of the states", "program": "our DFT code", "known_error": "In our tests on 61 crystals, our DFT code and VASP agreed within 0.05 eV on a centre and 1 point on a share nine times in ten, but another choice of orbitals often changes a share by 10 to 60% of itself, and typically moves a centre by 0.1 eV, or by 0.3 for an early metal's d and 0.7 for a metal's p."}, "notes": ["Our DFT code projects the states on free atoms' orbitals, made orthogonal by Löwdin's method, and our own script averages over energy, so counts and shares are approximate.", "A shell's centre is the mean energy of the middle 80% of its filled states, over all its element's atoms, and its marks are the means around their 10% and 90% points. Its count includes its share of the bonds, so a formally empty shell has one too.", "Energies are from the Fermi level, and states are counted down to −12 eV, or −17 for Np 6d and Si 3p. A shell may have gaps between its marks, so its centre is a mean and needn't be a level. Weight in a distant band can pull a mark far out, and the centre too.", "In reality the 5f states of Np are much changed by spin–orbit coupling and by correlation, which are left out, so their figures are only a rough guide.", "Densities of states are of both spins, and are converged to about 5%, except beside narrow peaks and in dips. Those at the Fermi level are averaged over about 0.1 eV, so beside a steep edge they take in its tail.", "The rest of the states lies in shells that aren't named, such as most elements' outer s, or in no orbital, as between the atoms. Most metals' empty p shells aren't projected on, so their neighbours' counts and shares take in part of that weight.", "The d shell of Np is wide enough to take in part of the neighbours' states, so its weight in the filled states and at the Fermi level can be too high.", "The remaining notes are on the crystal's structure and ground state.", "A partly filled 5f shell has several states in r²SCAN, and a calculation can end in one that is up to 0.1 eV per atom above the lowest, with another gap and another ranking of the magnetic orders. In our tests, r²SCAN's volumes for metals with moments on uranium, plutonium or americium ran from 6% too small to 15% too large.", "The ground state's moments on neptunium are the spins alone, without the orbital moments that spin–orbit coupling brings. The real moments on neptunium, and their order, may be quite different, and in many such metals they vanish.", "DFT can miss strong correlation in the 5f bands of neptunium, so the real states at the Fermi level may be quite different.", "r²SCAN can give a metal moments that are too large, or that the real one lacks, and can choose the wrong order."], "values": {"filled_shells": {"Np 6d": {"electrons_per_atom": 2.4, "centre_eV": -3.1, "lower_mark_eV": -8.1, "upper_mark_eV": -0.5}, "Np 5f": {"electrons_per_atom": 4.0, "centre_eV": -0.9, "lower_mark_eV": -2.1, "upper_mark_eV": -0.5}, "Ru 4d": {"electrons_per_atom": 7.5, "centre_eV": -2.62, "lower_mark_eV": -5.1, "upper_mark_eV": -0.9}, "Si 3p": {"electrons_per_atom": 2.6, "centre_eV": -3.59, "lower_mark_eV": -5.9, "upper_mark_eV": -1.1}}, "states_at_the_fermi_level_per_eV_per_atom": 0.5, "mean_states_per_eV_per_atom_in_ranges_from_the_fermi_level": {"−1.5 to 0 eV": 1.13, "−0.3 to 0 eV": 0.5, "0 to 0.3 eV": 0.48, "0 to 1.5 eV": 0.72}, "shares_at_the_fermi_level_percent": {"Ru 4d": 36, "Np 5f": 20, "Np 6d": 18, "Si 3p": 16, "the rest": 10}, "states_at_the_fermi_level_per_eV_per_atom_of_its_element": {"Np 6d": 0.46, "Np 5f": 0.5, "Ru 4d": 0.45, "Si 3p": 0.21}}, "structure": {"cell": {"a": 4.18, "c": 9.624}, "sites": [["Np", "2a", 0, 0, 0], ["Ru", "4d", 0, 0.5, 0.25], ["Si", "4e", 0, 0, 0.3673]], "relaxed_in": "r²SCAN", "starting_structure": "a measured one from the Crystallography Open Database"}, "ground_state": {"method": "r²SCAN", "program": "our DFT code", "energy_above_hull_meV_per_atom": 0, "magnetic_order": "antiferromagnetic"}, "notes_on_the_results": {"notes": ["Within 1.5 eV of the Fermi level the density of states, per eV and atom and averaged over about 0.1 eV, is highest (1.95) at +1.30 eV. Within 1.5 eV of the Fermi level it is lowest (0.31) at +0.55 eV."]}, "run_times": {"this_property": ["Our DFT code, r²SCAN single point with density of states (10 atoms, 294 k-points, 1,859-point k-mesh for the density of states, spin-polarised): 62 s on 16 vCPUs (AMD EPYC)."]}}